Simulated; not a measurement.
{"formula": "RbP5", "space_group": "Pmc2_1", "property": "orbital make-up of the electronic states", "method": {"name": "r²SCAN+rVV10, with Löwdin's projections of the states", "program": "our DFT code", "known_error": "In our tests on 61 crystals, our DFT code and VASP agreed within 0.05 eV on a centre and 1 point on a share nine times in ten, but another choice of orbitals often changes a share by 10 to 60% of itself, and typically moves a centre by 0.1 eV, or by 0.3 for an early metal's d and 0.7 for a metal's p."}, "notes": ["Our DFT code projects the states on free atoms' orbitals, made orthogonal by Löwdin's method, and our own script averages over energy, so counts and shares are approximate.", "A shell's centre is the mean energy of the middle 80% of its filled states, over all its element's atoms, and its marks are the means around their 10% and 90% points. Its count includes its share of the bonds, so a formally empty shell has one too.", "Energies are from the valence-band top, and states are counted down to −17 eV. A shell may have gaps between its marks, so its centre is a mean and needn't be a level. Weight in a distant band can pull a mark far out, and the centre too.", "The shares of the highest filled and the lowest empty state are means over any states that are degenerate with them. Those within 0.3 eV can differ, since a flatter band nearby can outweigh that state.", "The rest of the states lies in shells that aren't named, such as most elements' outer s, or in no orbital, as between the atoms. Most metals' empty p shells aren't projected on, so their neighbours' counts and shares take in part of that weight.", "These states are calculated without spin–orbit coupling, which would split Rb 4p.", "The remaining notes are on the crystal's structure and ground state.", "The gap in r²SCAN+rVV10 is typically 20 to 30% too narrow, by our tests."], "caution": "The crystal's structure or ground state is in some doubt; see the notes after the results.", "values": {"filled_shells": {"Rb 4p": {"electrons_per_atom": 6.0, "centre_eV": -10.92, "lower_mark_eV": -11.2, "upper_mark_eV": -10.7}, "P 3p": {"electrons_per_atom": 3.5, "centre_eV": -3.42, "lower_mark_eV": -9.6, "upper_mark_eV": -0.5}}, "shares_within_0.3_eV_of_the_valence_band_top_percent": {"P 3p": 92, "the rest": 8}, "shares_within_0.3_eV_of_the_conduction_band_bottom_percent": {"P 3p": 76, "the rest": 24}, "shares_of_the_highest_filled_state_percent": {"P 3p": 97, "the rest": 3}, "shares_of_the_lowest_empty_state_percent": {"P 3p": 78, "the rest": 22}}, "structure": {"cell": {"a": 6.547, "b": 7.392, "c": 12.501}, "sites": [["Rb", "2a", 0, 0.0069, 0], ["Rb", "2b", 0.5, 0.1746, 0.1602], ["P", "2a", 0, 0.3518, 0.2105], ["P", "2a", 0, 0.3658, 0.6681], ["P", "2a", 0, 0.3924, 0.3803], ["P", "2b", 0.5, 0.2074, 0.5235], ["P", "2b", 0.5, 0.3728, 0.6688], ["P", "2b", 0.5, 0.3941, 0.392], ["P", "4c", 0.245, 0.4093, 0.9168], ["P", "4c", 0.249, 0.2433, 0.7638]], "relaxed_in": "r²SCAN+rVV10", "starting_structure": "a calculated one from the Open Quantum Materials Database"}, "ground_state": {"method": "r²SCAN+rVV10", "program": "our DFT code", "energy_above_hull_meV_per_atom": 0, "magnetic_order": "none"}, "notes_on_the_results": {"notes": ["The highest energy at which Rb 4p holds most of the states is −10.60 eV, with no empty range between that and the next filled states.", "The remaining notes are on the crystal's structure and ground state.", "Learned potentials relaxed some other structures of this formula and put them higher, and DFT didn't calculate them, so one may still be lower."]}, "run_times": {"this_property": ["Our DFT code, r²SCAN+rVV10 single point with density of states (24 atoms, 48 k-points, 360-point k-mesh for the density of states): 2.2 min on 16 vCPUs (Intel Xeon)."]}}